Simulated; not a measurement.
{"formula": "Sr2LaTaO6", "space_group": "P2_1/c", "property": "band gap", "method": {"name": "HSE06, without phonons or spin–orbit coupling, but for the values that name the coupling", "program": "dft"}, "notes": ["HSE06's band edges were sought on its k-mesh, at points where the ground state's bands lie at or near their edges, and where its own levels pointed to a narrower gap. So a place that symmetry doesn't fix is usually taken from those bands, and is only rough.", "The change that spin–orbit coupling makes to the gap is from HSE06 made self-consistent with it.", "Coordinates of k are in the reciprocal axes of the conventional cell."], "structure": {"cell": {"a": 5.889, "b": 6.069, "c": 10.254, "beta": 124.73}, "sites": [["Sr", "4e", 0.2606, 0.0467, 0.7475], ["La", "2a", 0, 0, 0], ["Ta", "2d", 0.5, 0, 0.5], ["O", "4e", 0.1748, 0.0415, 0.2751], ["O", "4e", 0.2741, 0.6826, 0.048], ["O", "4e", 0.3829, 0.2286, 0.0601]], "relaxed_in": "r²SCAN", "starting_structure": "a calculated one from the Alexandria database"}, "values": {"band_gap_eV": 5.32, "gap_type": "indirect", "valence_top_at": "zone-boundary point k = (0.5, 0, 0)", "conduction_bottom_at": "Γ", "least_direct_gap_eV": 5.5, "least_direct_gap_at": "near k = (0.06, 0, −0.03)", "band_gap_with_spin_orbit_eV": 5.3, "least_direct_gap_with_spin_orbit_eV": 5.44}, "ground_state": {"method": "r²SCAN", "program": "dft", "energy_above_hull_meV_per_atom": 5, "band_gap_eV": 4.31, "band_gap_with_spin_orbit_eV": 4.27, "magnetic_order": "none"}, "notes_on_the_results": {"on_the_method": {"known_error": "In our tests on 35 oxides of early transition metals to which it gave over 4 eV, HSE06's gap was always wider than the measured one, mostly an edge of absorption, by 1.0 eV on average."}}, "run_times": {"this_property": ["HSE06 single point with band energies, 2 runs (20 atoms): 20 s (18 k-points, bands at 2 k-points) and 25 s (24 k-points, bands at 7 k-points) on 16 vCPUs (AMD EPYC).", "HSE06+SOC single point with band energies (20 atoms, 18 k-points, bands at 2 k-points): 90 s on 32 vCPUs (AMD EPYC).", "Together these used 60 vCPU-minutes."]}}